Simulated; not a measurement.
{"formula": "Y2S3", "space_group": "Pnma", "property": "point defect", "of": {"defect": "O on S's site", "site": ["S", "4c", 0.273, 0.25, 0.1949]}, "method": {"name": "HSE06 supercell at one k-point, with the atoms held where r²SCAN left them after a search in PBEsol, and corrected for its size", "program": "VASP 6.6.1, with our DFT code for the band gap and the permittivities, and pydefect 0.10.1 for the correction"}, "notes": ["An electron that might trap itself beside it wasn't sought. Only the nearest neighbours are listed, so longer bonds may be left out.", "The remaining notes are on the crystal's structure and ground state.", "A real form can lie above another if it is made at high pressure or temperature. DFT can also misrank two forms, as r²SCAN puts rutile above anatase, and hcp Co above bcc."], "caution": "Some of these results are doubtful; see the notes after them.", "values": {"host_band_gap_eV": 1.45, "stable_charges": null, "transition_levels": [{"charges": "+2/0", "above_valence_band_eV": null, "below_conduction_band_eV": null}]}, "structure": {"cell": {"a": 10.638, "b": 3.872, "c": 10.512}, "sites": [["Y", "4c", 0.0099, 0.25, 0.1869], ["Y", "4c", 0.1916, 0.25, 0.5046], ["S", "4c", 0.1188, 0.25, 0.9445], ["S", "4c", 0.273, 0.25, 0.1949], ["S", "4c", 0.4535, 0.25, 0.8729]], "relaxed_in": "r²SCAN", "starting_structure": "a calculated one from the Materials Project"}, "ground_state": {"method": "r²SCAN", "program": "our DFT code", "energy_above_hull_meV_per_atom": 17, "magnetic_order": "none"}, "notes_on_the_results": {"notes": ["Charges from +2 to −2 were calculated, in a supercell of 60 atoms whose images lie 10.5 Å apart. There, at one mean-value k-point, away from Γ, VASP relaxed 19 defect structures with PBEsol, and then, with r²SCAN, the best at each charge that the defect held. A relaxation stops, often at its first step in the second functional, once it is predicted to gain under 4 meV more in the first or 8 meV in the second, and that gain is counted. One that runs out of steps may have up to 50 meV left. The size correction (after Kumagai and Oba) uses a static permittivity of 16.5 to 18.2 by axis. Of three sites it is on the one that is lowest at a charge of 0, by 0.03 and 0.45 eV in PBEsol. Its other charges were started only there, and on another site its levels may differ.", "VASP then ran HSE06 on two of the defect's structures and on the perfect cell, with the atoms held. Those are the states that were stable in r²SCAN or might become so, and the hybrid hasn't tested any other charge. The valence-band top is the perfect cell's highest level, moved by r²SCAN's step from its k-point to the true top, and the gap of 1.5 eV is HSE06's by our DFT code.", "As the Fermi level rises through the gap, the defect's charge seems to go from +2 to 0. (+2/0) isn't settled: at a charge of +1, its electron might trap itself in so polar a crystal, and no distortion that would trap it was calculated. Whatever that state's energy, the charges +2 and 0 cross 0.06 eV above the valence-band top and 1.39 eV below the conduction-band bottom. The charge of 0 may not be stable at all, since the state at a charge of +1 may lie lower. No negative state was found to be stable in the gap.", "Counting from the valence-band top, the study from r²SCAN's energies, in the same gap, has no level in the gap.", "At a charge of 0, it has 3 Y at 2.21 Å and 1 S at 3.02 Å, where S had 5 Y at 2.80 to 3.37 Å and 1 S at 3.10 Å (of which 2 Y are now 3.81 to 4.18 Å away), and lies 0.8 Å off the site. At a charge of +2, it has 1 S at 1.74 Å and 3 Y at 2.30 to 2.64 Å, where S had 5 Y at 2.80 to 3.37 Å and 1 S at 3.10 Å (of which 2 Y are now 4.32 to 4.53 Å away), and lies 1.4 Å off the site.", "At a charge of +2, HSE06 leaves a force of 0.8 eV/Å, net of any in the perfect cell, on an atom, so that state might gain up to some tenths of an eV by relaxing.", "The remaining notes are on the crystal's structure and ground state.", "The crystal lies 17 meV per atom above another structure of this formula, one built by analogy with a form of Tm₂S₃, in space group Ia-3.", "Another structure of this formula, a measured one (COD 4030479) in space group P2_1/m, lies 7 meV per atom below the crystal.", "At its size, the gap in r²SCAN is typically 20 to 40% too narrow, by our tests, and can be under half the real one."], "on_the_method": {"known_error": "This sort of defect wasn't checked systematically, but donors' levels deeper than 0.1 eV were 0.3 eV from measured ones on average, and anion vacancies' 0.5 eV."}}, "run_times": {"this_property": ["Our DFT code, r²SCAN single point (20 atoms, 24 k-points): 11 s on 4 vCPUs (Intel Xeon).", "Our DFT code, HSE06 single point (20 atoms, 32 k-points): 57 s on 32 vCPUs (Intel Xeon).", "Our DFT code, r²SCAN single point with band energies (20 atoms, 48 k-points, bands at 4 k-points): 18 s on 4 vCPUs (Intel Xeon).", "Our DFT code, r²SCAN DFPT Γ-point phonons, permittivity and Born charges with their ground state (20 atoms, 72 k-points, further k-points of its own for the field's response): 2.7 min on 16 vCPUs (AMD EPYC).", "pydefect, finite-size charge corrections, 15 runs: 2 to 5 s each on 4 vCPUs, summing to 44 s.", "Its runs, timed or not, include those on the perfect crystal, and the semilocal search for the defect's structures."]}}